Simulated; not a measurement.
{"formula": "Pd2US4", "space_group": "I4_1/a", "property": "Bader charges", "method": {"name": "r²SCAN, with Bader's analysis of the density", "program": "our DFT code", "known_error": "In our tests on over 100 crystals, our DFT code's and VASP's mean charges of an element differed by 0.01 e in the median, and by about 0.3 e at most, in perchlorates, where our DFT code's match a calculation with all the electrons."}, "notes": ["A Bader charge is not an oxidation state: in a salt it's usually smaller, and in an alloy it also counts how the atoms share the space.", "Our own script averages the atoms' charges, and gives any maximum of the density on a bond between two like atoms of a non-metal or metalloid to those atoms.", "The values leave out spin–orbit coupling.", "The remaining notes are on the crystal's structure and ground state.", "A partly filled 5f shell has several states in r²SCAN, and a calculation can end in one that is up to 0.1 eV per atom above the lowest, with another gap and another ranking of the magnetic orders.", "The ground state's moments on uranium are the spins alone, without the orbital moments that spin–orbit coupling brings. The real moments on uranium, and their order, may be quite different, or they may vanish.", "r²SCAN puts the filled 5f levels of uranium too high and the empty ones too low, so the real gap may be much wider than r²SCAN's.", "The ground state's two gaps alone don't show whether spin–orbit coupling has inverted the bands.", "With spin–orbit coupling a gap in r²SCAN is usually too narrow, unless the bands are inverted, so it needn't be nearer the real one than the gap without.", "r²SCAN can choose the wrong magnetic order, or give one to a crystal that really has none."], "structure": {"origin_choice": 2, "cell": {"a": 6.792, "c": 11.876}, "sites": [["Pd", "8c", 0, 0, 0], ["U", "4b", 0, 0.25, 0.625], ["S", "16f", 0.1505, 0.0516, 0.8242]], "relaxed_in": "r²SCAN", "starting_structure": "a calculated one from the Materials Project"}, "values": {"mean_charges_e": {"Pd": 0.41, "U": 2.16, "S": -0.75}, "mean_basin_volumes_Å3": {"Pd": 17.2, "U": 19.1, "S": 20.9}}, "ground_state": {"method": "r²SCAN", "program": "our DFT code", "energy_above_hull_meV_per_atom": 7, "magnetic_order": "ferromagnetic"}, "run_times": {"this_property": ["Our DFT code, r²SCAN single point with Bader charges (14 atoms, 128 k-points, spin-polarised): 21 s on 16 vCPUs (AMD EPYC)."]}}